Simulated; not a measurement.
{"film": "borosilicate glass with four B to 15 Si", "guest": "Sc", "charge": "+1", "method": "Plane-wave PAW DFT in our DFT code, at Γ, in fixed periodic cells with one added atom of the guest. Many starts were proposed by a learned potential, and r²SCAN found every structure here, with a cutoff of 330 eV, coarse grids and a held total spin. Energies are single points at those structures, with a free spin and the program's search for lower electronic states, in r²SCAN, r²SCAN+rVV10 and PBEsol at 570 eV, and in HSE06 and DD-PBE0 at 510 eV. (The cutoffs are smooth, and the program's warnings quote their upper ends, 10% higher.) Another method may prefer another site, spin or path than r²SCAN's. DD-PBE0 is PBE0 with 1/ε∞ of exact exchange, here 0.47. A full shell with a wide gap was tested for a magnetic state only in r²SCAN. There is no spin–orbit coupling, and no thermal or zero-point term. A cell's highest filled and lowest empty Kohn–Sham levels are given where they lie at the guest, shifted for its images, which can put them outside the gap.", "cells": "The film is modelled by 5 periodic cells, with no surface, which were chosen from 12 for a low energy and a wide gap. Each was built from chosen groups, with no dangling bond, by Wooten, Winer and Weaire's bond switching on our own rough springs, at a chosen 2.12 g/cm³, so its chemistry is assumed, and a deposited film has more defects. The learned potential PET-MAD-S 1.6 then relaxed each, with or without a brief anneal, and kept whichever of 40 or more local disturbances lowered it, and r²SCAN+rVV10 relaxed it to zero stress. This record uses 2 of them.", "check_against_measurements": "This film and charge haven't been checked. In the method's main check, which it missed, singly charged ions' barriers in SiO₂ and As₂Se₃ were about a quarter too low. Six looser comparisons were from 56% too low to 31% too high, and four disputed or doubtful measurements were missed by factors of 2 to 9.", "known_errors": "Cells' barriers scatter by a median 21% of their mean. A missed chain leaves a barrier too high, and a missed site too low. Searched twice as hard from another seed, 11 barriers under 2.8 eV moved by a mean of 7% (37% at worst). Higher ones are usually too high: 11 moved by a mean of 12% (39% at worst), mostly downwards. The RPA, at r²SCAN's structures, differed from 113 full shells' barriers by a mean of 4%, and VASP's r²SCAN from 14 barriers by 1%. In cells four times as large, 9 barriers at charge +1 moved by a mean of 1.4%, and 3 other saddles weren't found again. Real films have rarer and deeper traps, and other defects, than a few small cells do.", "film_alone": {"atoms_in_a_cell": {"Si": 30, "B": 8, "O": 72}, "density_g_per_cm3": 2.11, "r²SCAN_permittivity_at_Γ_as_a_median_of_three_cells": {"static": 3.62, "optical": 2.11}, "gap_at_Γ_eV": {"r²SCAN": 6.36, "r²SCAN+rVV10": 6.22, "PBEsol": 5.68, "HSE06": 7.48, "DD-PBE0": 10.54}}, "definitions": "A cell's barrier is the highest top on the lowest chain of hops found that takes the guest from its lowest site to a site at least 10 Å away, and counts from the lowest site. The search, in r²SCAN, pulled the guest from the low sites in many directions, ran elastic bands between some of them, converged the saddles that mattered, and relaxed to both sides of each. The other methods were run only at the first site and r²SCAN's one or two highest tops, so they can miss their own highest. It's that atom's own barrier, with no field and no other defect. The charge is the whole cell's, and the barrier has no correction for its images. The film's strain energy is that of its atoms as they stand, with the guest taken away, over the untouched film. Its lasting change compares the last site with the first, each emptied and relaxed. Two of the film's atoms count as bonded up to 0.33 Å over their covalent radii's sum, unless both are Si, Ge, B or P and they share two or more N, O or C neighbours. A bond is listed as broken or made only if their distance also changes by over 0.5 Å, and a metal's contacts with metals, Si or Ge aren't listed.", "this_charge's_mean_energy_over_the_stablest_at_mid-gap_eV": {"r²SCAN": 0.0, "HSE06": 0.0}, "mean_barrier_eV": {"r²SCAN": 3.37, "r²SCAN+rVV10": 3.35, "PBEsol": 3.11, "HSE06": 3.32, "DD-PBE0": 3.51}, "methods_spread_percent_of_r²SCAN's": 12, "methods_agree_on_the_cells'_order": true, "rates": {"about": "log₁₀ of the rate a second of such a move, from each method's mean barrier, with an assumed prefactor of 10¹³ a second, no field, and the film and the charge unchanged. An error of 0.2 eV is 1.5 powers of ten at 400 °C.", "100 °C": {"r²SCAN": -32.5, "r²SCAN+rVV10": -32.2, "PBEsol": -29.0, "HSE06": -31.8, "DD-PBE0": -34.4, "r²SCAN's_slowest_and_fastest_cells": [-35.1, -29.9]}, "400 °C": {"r²SCAN": -12.2, "r²SCAN+rVV10": -12.1, "PBEsol": -10.3, "HSE06": -11.9, "DD-PBE0": -13.3, "r²SCAN's_slowest_and_fastest_cells": [-13.7, -10.8]}}, "by_cell": {"cell 1": {"search": "8 paths that a learned potential proposed, 318 pulls (72 of them drawing together atoms of the film that had lost a bond) and 18 bands met 235 sites and 42 converged saddles, in 26,569 force calls, of which the last 8,338 gained little or nothing.", "barrier_eV": {"r²SCAN": 3.56, "r²SCAN+rVV10": 3.53, "PBEsol": 3.28, "HSE06": 3.6, "DD-PBE0": 4.05}, "r²SCAN": {"lowest_site": {"film's_bonds_changed": {"broken": {"Si–O": 1, "B–O": 1}, "made": {"Si–B": 1}}, "neighbours_Å": "O 1.85, O 1.88, O 2.20, O 2.22", "guest's_Bader_charge_e": 2.1, "cell's_moment_μB": 0, "lowest_empty_level": {"over_the_film's_valence_edge_eV": 3.9, "share_on_the_guest": 0.75}, "film's_strain_energy_eV": 8.88, "atoms_within_3.6_Å_of_the_guest_xyz": "O 0.52 1.14 -1.36; O -1.64 0.56 0.71; O 1.37 -1.66 0.44; O 1.47 0.49 1.59; B -2.18 1.80 0.61; Si 2.19 -1.02 1.73; B 1.17 -2.98 -0.04; O -0.08 -3.18 -0.49; O -2.43 2.29 -0.65; Si 0.81 2.23 -2.51; O 0.33 2.74 2.07; Si 1.76 2.03 2.24"}, "highest_top": {"distance_from_the_lowest_site_Å": 4.8, "film's_bonds_changed_since_then": {"broken": {"Si–B": 1}, "made": {"Si–O": 1, "B–O": 1}}, "neighbours_Å": "O 2.26, O 2.35, O 2.41, O 2.43, Si 2.66, O 2.82", "guest's_Bader_charge_e": 1.52, "cell's_moment_μB": 0.0, "guest's_Hirshfeld_moment_μB": 0.08, "highest_filled_level": {"over_the_film's_valence_edge_eV": 3.08, "share_on_the_guest": 0.54}, "lowest_empty_level": {"over_the_film's_valence_edge_eV": 4.16, "share_on_the_guest": 0.79}, "film's_strain_energy_eV": 3.18, "atoms_within_3.6_Å_of_the_guest_xyz": "O 1.41 -1.06 1.41; O -0.01 0.72 2.24; O -1.20 1.65 -1.28; O -2.07 -0.61 -1.13; Si 1.91 1.85 -0.12; O 2.23 0.86 -1.51; Si 1.62 0.37 2.29; O -1.31 -2.80 0.02; O 0.68 3.03 -0.15; Si -2.64 0.90 -1.50; Si -2.58 -1.86 -0.18; O 2.51 1.38 1.43; Si -0.40 3.13 -1.32; O -2.95 -1.23 1.25; Si 1.71 -2.71 1.55"}, "hops": [{"top_eV": 1.5, "neighbours_at_the_top_Å": "O 1.91, O 2.06, O 2.22, O 2.29, Si 2.76", "next_site_eV": 0.69, "neighbours_there_Å": "O 1.86, O 2.24, O 2.27, O 2.35, Si 2.67", "guest_moves_Å": 2.5, "film's_largest_move_Å": 1.7, "lesser_sites_passed": 2}, {"top_eV": 3.56, "neighbours_at_the_top_Å": "O 2.26, O 2.35, O 2.41, O 2.43, Si 2.66, O 2.82", "next_site_eV": 1.3, "neighbours_there_Å": "O 1.88, O 2.23, O 2.29, O 2.41, O 2.47, Si 2.77", "guest_moves_Å": 4.1, "film's_largest_move_Å": 1.7, "lesser_sites_passed": 2}, {"top_eV": 2.75, "neighbours_at_the_top_Å": "O 1.86, O 2.11, O 2.40", "next_site_eV": 2.38, "neighbours_there_Å": "O 1.88, O 2.10, O 2.12", "guest_moves_Å": 3.3, "film's_largest_move_Å": 0.7, "lesser_sites_passed": 2}, {"top_eV": 3.48, "neighbours_at_the_top_Å": "O 1.69, O 2.33, O 2.37, O 2.42, O 2.88", "next_site_eV": 2.44, "neighbours_there_Å": "O 1.67, O 2.29, O 2.32, O 2.35, O 2.61, O 2.66", "guest_moves_Å": 3.7, "film's_largest_move_Å": 3.2, "lesser_sites_passed": 3}, {"top_eV": 3.21, "top_is": "the highest point of a pull or a band, as no saddle converged", "neighbours_at_the_top_Å": "O 1.69, O 2.27, O 2.28, O 2.28, O 2.67, O 2.69", "next_site_eV": 0.91, "neighbours_there_Å": "O 1.89, O 1.90, O 2.28, O 2.32, O 2.40", "guest_moves_Å": 1.1, "film's_largest_move_Å": 2.5}, {"top_eV": 2.5, "neighbours_at_the_top_Å": "O 1.85, O 1.86, O 2.50, O 2.67, O 2.90", "next_site_eV": 2.26, "neighbours_there_Å": "O 1.82, O 1.87, O 2.23, O 2.66, O 2.83", "guest_moves_Å": 2.5, "film's_largest_move_Å": 2.3}], "film's_bonds_changed_at_the_end": {"broken": {"Si–O": 2, "Si–B": 1, "B–O": 1}, "made": {"Si–O": 1, "B–O": 2}}, "lasting_change_in_the_film_eV": 7.18}}, "cell 2": {"search": "5 paths that a learned potential proposed, 185 pulls (52 of them drawing together atoms of the film that had lost a bond) and 8 bands met 170 sites and 19 converged saddles, in 15,108 force calls, of which the last 7,649 gained little or nothing.", "barrier_eV": {"r²SCAN": 3.17, "r²SCAN+rVV10": 3.17, "PBEsol": 2.95, "HSE06": 3.04, "DD-PBE0": 2.97}, "r²SCAN": {"lowest_site": {"film's_bonds_changed": {"broken": {"Si–O": 1, "B–O": 1}, "made": {"Si–B": 1}}, "neighbours_Å": "O 1.87, O 1.92, O 2.28, O 2.38, O 2.42, O 2.48", "guest's_Bader_charge_e": 2.1, "cell's_moment_μB": 0, "lowest_empty_level": {"over_the_film's_valence_edge_eV": 4.6, "share_on_the_guest": 0.76}, "film's_strain_energy_eV": 9.7, "atoms_within_3.6_Å_of_the_guest_xyz": "O 1.19 -1.41 0.28; O -0.85 -0.90 -1.47; O -2.16 0.10 0.72; O 1.14 0.95 -1.86; O 1.31 2.00 0.34; O -0.40 0.05 2.45; B -0.04 -1.65 -2.24; Si 1.56 2.41 -1.26; Si -2.04 0.20 2.38; Si 1.56 -0.46 -2.75; Si -3.40 0.48 -0.35; Si 2.23 -2.65 0.30; Si 0.95 0.10 3.42"}, "highest_top": {"distance_from_the_lowest_site_Å": 8.1, "film's_bonds_changed_since_then": {"broken": {"Si–B": 1, "Si–O": 1}, "made": {"Si–O": 1, "B–O": 1}}, "neighbours_Å": "O 1.88, O 2.13, O 2.14, O 2.21, Si 2.48, O 2.96", "guest's_Bader_charge_e": 1.89, "cell's_moment_μB": 0, "highest_filled_level": {"over_the_film's_valence_edge_eV": 1.07, "share_on_the_guest": 0.23}, "lowest_empty_level": {"over_the_film's_valence_edge_eV": 4.21, "share_on_the_guest": 0.74}, "film's_strain_energy_eV": 8.79, "atoms_within_3.6_Å_of_the_guest_xyz": "O 1.16 1.47 0.19; O -2.08 -0.34 0.30; O 1.30 -0.65 1.57; O -1.06 -1.03 -1.65; Si 0.64 -1.05 -2.16; B -2.21 -0.58 -1.08; Si 2.09 0.84 1.30; O -1.38 2.62 -0.07; O -1.48 1.60 2.01; Si -2.48 0.34 1.77; B -1.29 2.78 1.30; O 0.02 -2.86 1.73; Si 1.33 -2.12 2.34; O 1.08 -2.60 -2.11; O -2.07 -0.81 2.78"}, "hops": [{"top_eV": 1.79, "neighbours_at_the_top_Å": "O 1.78, O 2.10, O 2.19, O 2.52, O 2.89", "next_site_eV": 1.05, "neighbours_there_Å": "O 1.79, O 2.11, O 2.26, O 2.39, O 2.68", "guest_moves_Å": 3.1, "film's_largest_move_Å": 1.3}, {"top_eV": 2.54, "top_is": "the highest point of a pull or a band, as no saddle converged", "neighbours_at_the_top_Å": "O 2.22, O 2.23, O 2.38, O 2.42, O 2.46, O 2.85", "next_site_eV": 0.72, "neighbours_there_Å": "O 1.87, O 2.24, O 2.26, O 2.40, Si 2.72", "guest_moves_Å": 1.9, "film's_largest_move_Å": 1.4, "lesser_sites_passed": 1}, {"top_eV": 1.68, "neighbours_at_the_top_Å": "O 1.87, O 2.24, O 2.32, Si 2.61, O 2.83", "next_site_eV": 1.23, "neighbours_there_Å": "O 1.94, O 2.20, O 2.25, O 2.33, O 2.47, Si 2.64", "guest_moves_Å": 2.3, "film's_largest_move_Å": 1.6}, {"top_eV": 2.6, "top_is": "the highest point of a pull or a band, as no saddle converged", "neighbours_at_the_top_Å": "O 2.18, O 2.19, O 2.23, O 2.26, O 2.27, O 2.64, O 2.80", "next_site_eV": 1.9, "neighbours_there_Å": "O 1.98, O 2.17, O 2.24, O 2.28, O 2.29, Si 2.52, O 2.66, O 2.72", "guest_moves_Å": 2.0, "film's_largest_move_Å": 1.3}, {"top_eV": 3.17, "neighbours_at_the_top_Å": "O 1.88, O 2.13, O 2.14, O 2.21, Si 2.48, O 2.96", "next_site_eV": 2.01, "neighbours_there_Å": "O 1.82, O 2.11, O 2.65, O 2.71, O 2.93", "guest_moves_Å": 4.0, "film's_largest_move_Å": 1.4, "lesser_sites_passed": 1}], "film's_bonds_changed_at_the_end": {"broken": {"Si–B": 1, "Si–O": 1}, "made": {"Si–O": 1, "B–O": 1}}, "lasting_change_in_the_film_eV": 0.0}}}, "doubts": ["Some of these results are doubtful; see the notes after them."], "notes_on_the_results": {"doubts": ["At the highest top in cell 1, the state in DD-PBE0 has opposite spins on different atoms, but the structure was found without spin.", "In cell 1 the guest leaves the film damaged, so a lower way probably exists, which may be a collective one."]}, "run_times": ["further relaxations at one charge, in r²SCAN at the searches' cutoff, in our DFT code, 2 runs (111 atoms): 175 to 181 s each on one H100.", "a stretch of the search for hops, in r²SCAN at the searches' cutoff, in our DFT code, 4 runs (111 atoms): 611 to 2,095 s each on one H100.", "searches for saddles and their ends with a learned potential, and not DFT, 4 runs (111 atoms): 537 to 728 s each on one shared H100.", "saddles from proposed paths, in r²SCAN at the searches' cutoff, in our DFT code, 2 runs (111 atoms): 229 to 393 s each on one H100.", "single points in r²SCAN, with the search for lower states, in our DFT code, 8 runs (110 to 111 atoms): 56 to 1,436 s each on 8 vCPUs (AMD EPYC 9755).", "single points in r²SCAN, then r²SCAN+rVV10, then PBEsol, with the search for lower states, in our DFT code, 5 runs (111 atoms): 250 to 649 s each on 8 vCPUs (AMD EPYC 9755).", "single points in HSE06, then DD-PBE0, with the search for lower states, in our DFT code, 5 runs (111 atoms): 27 to 43 s each on one H100.", "relaxations of the film with the guest taken out, in r²SCAN at the searches' cutoff, in our DFT code, 2 runs (110 atoms): 484 to 705 s each on 4 vCPUs (AMD EPYC 9755)."]}